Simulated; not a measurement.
{"formula": "GaTe", "space_group": "P-6m2", "property": "large polarons", "method": {"name": "r²SCAN+rVV10, by Fröhlich's model and Feynman's solution of it, from the band masses, the Born charges and the vibrations at Γ, with the response to a field in r²SCAN", "program": "dft", "known_error": "In our tests on six simple semiconductors and halides, the electrons' coupling lay within 20% of the value that follows from measurements in five (listed by Devreese, arXiv:cond-mat/0004497) and was half of it in CuCl (whose measured phonon we took from memory), and holes, edges of d or f bands and compounds of Pb, Bi or Po weren't tested."}, "notes": ["Spin–orbit coupling is left out. Where an edge is made of the levels of Te, other than s levels, it can change that carrier's mass severalfold, and the other values change with the mass.", "Masses are in electron masses, at the polar phonons' energy from each band edge, and α is the Fröhlich coupling. The model leaves out short-range forces, which can trap a carrier whatever its α.", "Here k is in the reciprocal vectors of the cell that is given.", "The remaining notes are on the crystal's structure and ground state.", "Without spin–orbit coupling, a narrow gap in r²SCAN+rVV10 of a compound of Sb, Te, Hg or Tl can be too wide as well as too narrow."], "caution": "Some of these results are doubtful; see the notes after them.", "values": {"electron_frohlich_coupling": 0.275, "electron_polaron_binding_meV": 6.7, "electron_polaron_mass_m_e": 0.38, "hole_frohlich_coupling": 0.272, "hole_polaron_binding_meV": 6.7, "hole_polaron_mass_m_e": 0.26, "mean_longitudinal_polar_phonon_meV": 24}, "structure": {"cell": {"a": 4.071, "c": 16.916}, "sites": [["Ga", "2g", 0, 0, 0.0717], ["Ga", "2h", "1/3", "2/3", 0.4283], ["Te", "2g", 0, 0, 0.354], ["Te", "2i", "2/3", "1/3", 0.1461]], "relaxed_in": "r²SCAN+rVV10", "starting_structure": "a calculated one from the Alexandria database"}, "ground_state": {"method": "r²SCAN+rVV10", "program": "dft", "energy_above_hull_meV_per_atom": 0, "magnetic_order": "none"}, "notes_on_the_results": {"notes": ["ε∞ is 8.55 and ε₀ is 10.2, and 1/ε∞ − 1/ε₀, as a mean over directions, is 0.0183. The longitudinal polar modes that screen most lie at about 24 meV.", "Electrons, at a point near k = (0.5, 0, 0.19): the conductivity mass is 0.36, and α uses ⟨√m⟩² = 0.43. Summed over the polar modes, α is 0.28, and with a mean phonon of 24 meV the length √(ħ/2mω) is 19.0 Å. The polaron is bound by 6.7 meV, and its mass is 0.38. With the band's anisotropy, the coupling is taken to add to the polaron's mass as α = 0.36 would in a round band. By direction and band, the masses run from about 0.17 to 1.1 or more, so one mass stands for them only roughly.", "Holes, at Γ: the conductivity mass is 0.25, and α uses ⟨√m⟩² = 0.35. Summed over the polar modes, α is 0.27, and with a mean phonon of 24 meV the length √(ħ/2mω) is 21.2 Å. The polaron is bound by 6.7 meV, and its mass is 0.26. With the band's anisotropy, the coupling is taken to add to the polaron's mass as α = 0.37 would in a round band. By direction and band, the masses run from about 0.096 to 0.87 or more, so one mass stands for them only roughly.", "The lowest vibration at Γ, at 17 cm⁻¹, is too near zero to tell whether the crystal would distort.", "With so narrow a calculated gap, ε∞ and a light band's mass can be far off, and the polarons' values with them."]}, "run_times": {"this_property": ["r²SCAN+rVV10 finite-difference Γ-point phonons with their ground state (8 atoms, 128 k-points): 26 s on 16 vCPUs (AMD EPYC).", "r²SCAN DFPT permittivity and Born charges with their ground state (8 atoms, 128 k-points, 432-point k-mesh for the density and further k-points of its own for the field's response): 83 s on 16 vCPUs (Intel Xeon).", "r²SCAN+rVV10 single point with band energies (8 atoms, 128 k-points, bands at 197 k-points): 15 s on 16 vCPUs (AMD EPYC).", "r²SCAN+rVV10 single point with band energies, 2 runs (8 atoms, 128 k-points): 13 s (bands at 1 k-point) and 25 s (bands at 42 k-points) on 4 vCPUs (Intel Xeon).", "Together these used 36 vCPU-minutes."]}}